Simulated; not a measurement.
{"material": "amorphous SiO₂/largely crystalline HfO₂ with an oxide layer of 75% Ti and 25% Sn", "family": "dipole layers between amorphous silica and largely crystalline hafnia", "design": {"dopant": "Sn", "codopant": "Ti", "share": 75}, "added_cations_1e14_per_cm2": {"Sn": 1.81, "Ti": 5.44}, "method": "Learned potentials made this structure. NEP89 quenched the two films, and PET-MAD relaxed them, and then, with every mass set to 25 u, melted the middle of the stack at 5000 K, held it at 3200 K for 4.5 ps, cooled it to 1400 K in 9 ps and then to 100 K, and relaxed it. r²SCAN at 500 eV (PAW, Γ point, dipole correction) then relaxed it for up to 12 steps, towards 0.12 eV/Å. Atoms tagged 0 stayed where the potentials put them, and those tagged 2 moved as one body. The undoped stacks' and crystalline oxides' values were calculated beforehand in the DFT code, with the same PAW files. A threshold shift is the vacuum step of a blank, which is the same stack with a layer of HfO₂, less this stack's.", "check_against_measurements": "This method missed its check: for six elements, differences between mean shifts were 0.32 V off, where 0.25 was allowed and predicting no change gives 0.44. That supports a large change's direction, and not its size. The other quantities are unchecked. No measured shift was compared for Sn. Measured with Ti alone, in other stacks: about +0.25 V for 1 nm of its oxide (Maeng et al., Applied Physics Letters 96, 082905, 2010).", "limits": "There is no silicon channel, gate metal or fixed charge, and the layer was put at the interface by hand. The potentials have no explicit long-range electrostatics. PET-MAD's energies favour large dipoles more than r²SCAN's do, so it probably exaggerates differences between layers. The slab's free faces can set its gap. The melt's height is fixed by an assumed volume for each oxide, which the added thickness mostly repeats.", "note": "This is one small glass. Its step scatters from glass to glass by 0.6 to 1.2 V, depending on the layer, so only the mean of many is a prediction. A state's shares are as the DFT code divides it among the atoms, and another division would give other shares.", "zero_of_the_shifts": "The blank only adds HfO₂ to HfO₂, which should shift nothing, yet its vacuum step lies 0.26 ± 0.05 V from that of the stack with no layer, for an unknown cause. So the zero of these shifts is unsure by about that much, and those from the blank were mostly more negative than the measured ones. This layer's mean shift is negative from the blank and positive from the stack with no layer, so the calculation doesn't show which way it moves a threshold.", "threshold_shift_of_all_cells_V": {"mean": -0.15, "standard_error": 0.065, "cells": 123, "mean_from_the_stack_with_no_layer": 0.126}, "r2SCAN": {"vacuum_step_hafnia_less_silica_eV": -0.699, "slab_gap_eV": 2.988, "highest_filled_state_shares": {"O": 0.95, "Si": 0.0, "Hf": 0.05, "Ti": 0.0, "Sn": 0.0}, "lowest_empty_state_shares": {"O": 0.21, "Si": 0.02, "Hf": 0.0, "Ti": 0.77, "Sn": 0.0}, "threshold_shift_V": -0.978, "largest_force_left_eV_per_angstrom": 0.068, "dopants": {"Sn": {"effective_coordination_number": 5.4, "oxygen_bond_angstrom": 2.043, "share_of_its_oxygens_on_Si": 0.56, "share_of_its_oxygens_on_Hf": 0.44}, "Ti": {"effective_coordination_number": 4.21, "oxygen_bond_angstrom": 1.848, "share_of_its_oxygens_on_Si": 0.32, "share_of_its_oxygens_on_Hf": 0.55}}, "Si_O_Si_bridges": 39, "oxygens_on_one_Si": 18, "O_O_bonds": 0}, "structure_from_the_learned_potentials": {"cell_angstrom": [10.5, 10.5, 29.0], "elements": "O O O O Si O O Si Si Si O O Si O O O O Si Si O O O O O Si Si O Si O O O O O Si Si Si O Si Si Si Si O O O O O O Si O O O O O O O O O O Si Si Si O O Si O O Si O O O Si O O O Hf O O Hf O O O Hf O O Hf O Hf Hf O O O O Hf Hf Hf O O O Hf Hf O O O O O O O Hf Hf Hf Hf O O Hf Hf O O O O Hf O O Hf Hf O Hf O Hf O O O Hf O O O O O O Hf O O O O O O O O Ti Ti O Ti Sn O Ti O O O O O O O O O Ti Sn O O Ti", "tags": "010010111110011101101110100110101000000001110010011010100001000001101110212112121222212221121112211222222211111112221111121121121212121222221211111111111111111111111111", "positions_angstrom": [[6.782, 2.084, 7.462], [9.786, 2.426, 15.403], [2.41, 1.189, 8.259], [6.141, 0.869, 5.222], [9.056, 7.286, 14.66], [6.708, 7.78, 6.491], [6.795, 5.179, 11.776], [9.558, 8.836, 12.258], [10.129, 4.733, 9.668], [4.962, 8.752, 12.867], [1.783, 1.717, 10.572], [4.824, 8.987, 5.343], [7.979, 6.825, 6.909], [5.553, 1.782, 12.227], [5.116, 7.248, 12.224], [7.038, 7.326, 10.346], [10.348, 5.186, 8.144], [2.505, 0.514, 9.706], [8.574, 7.39, 9.856], [9.706, 1.882, 7.864], [0.606, 9.141, 12.753], [3.349, 9.123, 13.082], [9.357, 6.015, 10.369], [5.014, 4.557, 7.659], [5.331, 0.652, 11.128], [10.426, 5.354, 6.529], [1.465, 5.712, 6.077], [2.254, 3.281, 10.65], [2.02, 9.481, 9.383], [2.702, 5.34, 8.354], [9.345, 6.62, 20.104], [10.083, 3.88, 5.972], [8.698, 10.196, 12.572], [9.359, 0.531, 8.699], [7.016, 2.098, 5.849], [4.957, 0.007, 5.95], [5.346, 5.989, 5.4], [6.513, 0.741, 8.319], [1.21, 9.049, 7.982], [5.143, 7.518, 6.01], [9.977, 2.309, 6.318], [9.39, 8.537, 10.652], [8.284, 5.982, 15.209], [5.929, 1.46, 15.127], [9.336, 6.486, 6.033], [7.905, 10.429, 8.338], [3.89, 0.396, 10.465], [2.366, 6.455, 7.227], [0.948, 1.643, 5.983], [5.681, 9.722, 11.79], [6.24, 1.077, 9.858], [7.331, 5.355, 7.098], [1.054, 4.275, 10.227], [8.602, 1.874, 5.509], [3.629, 3.576, 9.817], [1.222, 7.476, 7.773], [6.362, 3.542, 5.449], [3.753, 7.246, 6.873], [2.174, 0.802, 6.663], [5.937, 6.415, 11.117], [5.979, 4.816, 6.379], [10.334, 9.829, 8.258], [5.356, 10.391, 7.548], [4.13, 4.898, 8.975], [1.809, 9.721, 6.635], [2.522, 3.695, 12.186], [3.198, 3.089, 13.525], [3.577, 0.885, 5.843], [9.49, 0.906, 10.26], [4.9, 5.886, 9.978], [4.124, 6.325, 16.299], [8.545, 7.534, 8.228], [7.526, 5.512, 21.951], [9.201, 1.376, 19.908], [2.274, 6.631, 22.248], [7.771, 6.337, 18.042], [9.219, 3.934, 19.708], [9.276, 1.379, 22.249], [8.429, 8.556, 15.425], [7.524, 8.038, 21.759], [4.632, 4.808, 16.507], [4.024, 4.047, 23.348], [4.016, 2.79, 21.765], [5.774, 8.003, 23.711], [2.274, 1.382, 22.249], [1.791, 6.321, 12.667], [5.776, 6.629, 22.243], [4.023, 9.296, 23.346], [2.277, 5.197, 23.778], [0.255, 1.429, 12.899], [0.707, 1.554, 17.894], [0.521, 8.037, 21.762], [7.647, 7.666, 19.56], [1.105, 10.232, 17.003], [4.034, 2.646, 19.553], [5.777, 5.195, 23.772], [0.522, 2.788, 21.767], [1.674, 9.309, 15.237], [9.67, 5.395, 18.282], [5.775, 1.38, 22.248], [9.275, 2.752, 23.72], [2.272, 8.004, 23.717], [5.774, 10.444, 23.774], [2.275, 10.446, 23.775], [4.024, 0.265, 21.956], [7.524, 2.787, 21.764], [3.674, 4.522, 19.375], [6.666, 5.038, 16.784], [7.502, 2.764, 19.528], [0.394, 2.622, 19.589], [3.912, 6.407, 19.485], [3.599, 7.004, 17.673], [4.177, 1.932, 17.688], [0.524, 9.293, 23.346], [7.525, 9.292, 23.345], [9.275, 10.442, 23.776], [0.163, 4.76, 15.789], [2.128, 3.653, 14.658], [5.814, 6.86, 20.073], [6.552, 8.7, 16.029], [7.325, 1.332, 17.981], [7.525, 0.263, 21.958], [1.694, 0.323, 13.761], [0.951, 2.93, 16.363], [9.274, 8.001, 23.714], [0.558, 8.068, 19.576], [5.303, 10.042, 16.848], [7.526, 4.046, 23.344], [1.644, 9.449, 18.689], [9.273, 5.195, 23.773], [7.036, 3.822, 15.028], [0.525, 4.044, 23.351], [5.713, 6.93, 16.244], [5.773, 2.755, 23.716], [9.229, 9.156, 19.746], [0.525, 0.261, 21.956], [0.526, 5.51, 21.958], [2.273, 2.754, 23.721], [9.276, 6.628, 22.244], [4.016, 8.04, 21.762], [6.335, 3.943, 18.476], [4.024, 5.514, 21.957], [5.78, 1.782, 20.165], [7.957, 2.663, 12.633], [1.689, 1.189, 15.593], [0.82, 4.038, 18.205], [9.093, 3.628, 10.334], [6.113, 2.615, 13.792], [8.596, 10.396, 18.513], [7.279, 9.074, 18.15], [9.23, 1.306, 12.008], [0.918, 5.18, 13.969], [8.564, 4.1, 17.07], [8.899, 3.977, 15.229], [8.873, 7.582, 13.035], [5.731, 8.853, 14.264], [2.132, 6.86, 20.175], [3.153, 6.645, 15.069], [3.197, 1.493, 13.405], [0.228, 7.029, 17.962], [4.65, 3.689, 13.823], [0.191, 7.055, 14.73], [9.661, 10.091, 17.155], [5.655, 1.235, 16.947], [1.987, 7.846, 13.912], [9.628, 4.564, 13.254], [2.261, 1.876, 20.111], [8.382, 4.308, 11.887]]}, "structure_after_r2SCAN": {"cell_angstrom": [10.5, 10.5, 29.0], "elements": "O O O O Si O O Si Si Si O O Si O O O O Si Si O O O O O Si Si O Si O O O O O Si Si Si O Si Si Si Si O O O O O O Si O O O O O O O O O O Si Si Si O O Si O O Si O O O Si O O O Hf O O Hf O O O Hf O O Hf O Hf Hf O O O O Hf Hf Hf O O O Hf Hf O O O O O O O Hf Hf Hf Hf O O Hf Hf O O O O Hf O O Hf Hf O Hf O Hf O O O Hf O O O O O O Hf O O O O O O O O Ti Ti O Ti Sn O Ti O O O O O O O O O Ti Sn O O Ti", "tags": "010010111110011101101110100110101000000001110010011010100001000001101110212112121222212221121112211222222211111112221111121121121212121222221211111111111111111111111111", "positions_angstrom": [[6.782, 2.084, 7.462], [9.654, 2.321, 15.32], [2.41, 1.189, 8.259], [6.141, 0.869, 5.222], [8.938, 7.2, 14.614], [6.708, 7.78, 6.491], [6.766, 5.125, 11.767], [9.477, 8.799, 12.248], [10.128, 4.758, 9.672], [4.881, 8.671, 12.801], [1.748, 1.707, 10.552], [4.824, 8.987, 5.343], [7.979, 6.825, 6.909], [5.526, 1.663, 12.23], [5.071, 7.161, 12.204], [7.046, 7.289, 10.353], [10.348, 5.186, 8.144], [2.479, 0.509, 9.703], [8.575, 7.388, 9.852], [9.706, 1.882, 7.864], [0.526, 9.087, 12.739], [3.265, 9.015, 13.008], [9.418, 6.066, 10.353], [5.014, 4.557, 7.659], [5.309, 0.574, 11.099], [10.426, 5.354, 6.529], [1.465, 5.712, 6.077], [2.234, 3.269, 10.634], [2.013, 9.474, 9.379], [2.702, 5.34, 8.354], [8.988, 6.33, 20.038], [10.083, 3.88, 5.972], [8.627, 10.153, 12.59], [9.359, 0.531, 8.699], [7.016, 2.098, 5.849], [4.957, 0.007, 5.95], [5.346, 5.989, 5.4], [6.513, 0.741, 8.319], [1.21, 9.049, 7.982], [5.143, 7.518, 6.01], [9.977, 2.309, 6.318], [9.34, 8.574, 10.635], [8.189, 5.873, 15.122], [5.725, 1.445, 15.173], [9.336, 6.486, 6.033], [7.905, 10.429, 8.338], [3.86, 0.392, 10.452], [2.366, 6.455, 7.227], [0.948, 1.643, 5.983], [5.615, 9.615, 11.708], [6.222, 1.051, 9.855], [7.331, 5.355, 7.098], [1.044, 4.26, 10.203], [8.602, 1.874, 5.509], [3.621, 3.575, 9.818], [1.222, 7.476, 7.773], [6.362, 3.542, 5.449], [3.753, 7.246, 6.873], [2.174, 0.802, 6.663], [5.943, 6.371, 11.106], [5.979, 4.816, 6.379], [10.334, 9.829, 8.258], [5.356, 10.391, 7.548], [4.13, 4.898, 8.975], [1.809, 9.721, 6.635], [2.462, 3.649, 12.179], [3.095, 3.016, 13.516], [3.577, 0.885, 5.843], [9.477, 0.908, 10.262], [4.916, 5.884, 9.946], [3.885, 6.084, 16.214], [8.545, 7.534, 8.228], [7.162, 5.204, 21.877], [8.88, 1.071, 19.837], [1.91, 6.324, 22.174], [7.424, 6.062, 17.974], [8.855, 3.629, 19.607], [8.912, 1.072, 22.175], [8.236, 8.432, 15.373], [7.16, 7.731, 21.685], [4.383, 4.57, 16.423], [3.66, 3.74, 23.274], [3.652, 2.483, 21.691], [5.411, 7.696, 23.637], [1.91, 1.075, 22.175], [1.6, 6.246, 12.617], [5.412, 6.322, 22.169], [3.66, 8.989, 23.272], [1.913, 4.89, 23.704], [0.238, 1.362, 12.891], [0.437, 1.358, 17.814], [0.157, 7.73, 21.688], [7.3, 7.382, 19.497], [0.926, 10.049, 16.975], [3.673, 2.337, 19.502], [5.414, 4.888, 23.697], [0.158, 2.481, 21.692], [1.627, 9.187, 15.212], [9.369, 5.152, 18.249], [5.412, 1.072, 22.174], [8.911, 2.445, 23.645], [1.908, 7.697, 23.643], [5.41, 10.136, 23.7], [1.912, 10.138, 23.701], [3.66, -0.042, 21.881], [7.16, 2.48, 21.689], [3.433, 4.231, 19.266], [6.422, 4.786, 16.678], [7.176, 2.429, 19.461], [0.052, 2.359, 19.527], [3.576, 6.125, 19.417], [3.372, 6.755, 17.598], [3.813, 1.618, 17.646], [0.16, 8.986, 23.272], [7.161, 8.985, 23.27], [8.912, 10.135, 23.702], [0.04, 4.637, 15.8], [2.011, 3.529, 14.652], [5.475, 6.561, 20.001], [6.352, 8.466, 15.977], [7.061, 0.995, 17.939], [7.161, -0.044, 21.883], [1.648, 0.245, 13.761], [0.784, 2.779, 16.339], [8.91, 7.694, 23.64], [0.255, 7.832, 19.511], [5.079, 9.835, 16.711], [7.162, 3.738, 23.27], [1.388, 9.201, 18.655], [8.91, 4.888, 23.699], [6.929, 3.77, 14.866], [0.161, 3.737, 23.276], [5.449, 6.702, 16.061], [5.41, 2.448, 23.642], [8.902, 8.864, 19.709], [0.161, -0.046, 21.882], [0.163, 5.202, 21.883], [1.91, 2.447, 23.647], [8.913, 6.321, 22.17], [3.652, 7.732, 21.687], [6.104, 3.531, 18.246], [3.66, 5.206, 21.882], [5.423, 1.488, 20.081], [7.927, 2.592, 12.606], [1.542, 1.056, 15.582], [0.531, 3.827, 18.224], [9.054, 3.673, 10.295], [5.983, 2.529, 13.786], [8.349, 10.096, 18.446], [7.008, 8.783, 18.066], [9.2, 1.246, 12.026], [0.885, 5.148, 14.057], [8.357, 3.931, 16.933], [8.799, 3.896, 15.125], [8.796, 7.529, 12.988], [5.616, 8.798, 14.204], [1.771, 6.545, 20.086], [2.846, 6.386, 15.01], [3.142, 1.42, 13.406], [-0.116, 6.81, 17.911], [4.55, 3.632, 13.772], [0.072, 7.004, 14.73], [9.486, 9.83, 17.132], [5.374, 1.032, 16.936], [1.857, 7.777, 13.823], [9.626, 4.502, 13.205], [1.9, 1.578, 20.052], [8.35, 4.234, 11.889]]}, "run_times": ["melt and quench of 2 cells with the learned potential PET-MAD, 64 runs (168 atoms): 2,200 to 5,316 s each on 4 vCPUs (AMD EPYC, Intel Xeon).", "r²SCAN relaxation, 128 runs (168 atoms): 105 to 1,274 s each on 16 vCPUs (AMD EPYC, Intel Xeon).", "HSE06 single point, 4 runs (168 atoms): 670 to 1,073 s each on 16 vCPUs (AMD EPYC, Intel Xeon)."]}